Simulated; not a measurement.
{"series": "Loss of OMe from MO(OMe)3 as a radical, in the gas", "what_changes": "the central atom, M", "about": "These values are gathered from the members' own records, and the series may have further members that aren't given here. A pair of members is compared in the methods that have both. The methods disagree on it if two put it in opposite orders, each by more than any stated margin, and it's otherwise too close to tell if one is within that margin. Signs are counted likewise. A percentage is null where the mean size is within the margin. Agreement between methods doesn't show that they're right.", "quantities": [{"quantity": "the reaction's enthalpy at 298 K, in kJ/mol", "methods_and_checks": ["Single points, in Gaussian bases, on PBE0-D3(BJ) structures, with shared vibrational and spin–orbit terms. CCSD(T) is in a triple-zeta basis, with MP2's correction to quadruple zeta. A member may never have been made. The check that follows covers only the members that are marked as within it. On 30 measured transition metals' bond enthalpies (nearly all to F, Cl or methyl, and none of them to Zr or Hf), ωB97M-V is off by a mean of 18 kJ/mol (4.8%), and passes the marks that were set beforehand."], "members": [{"member": "VO(OMe)3", "note": "ωB97M-V's reaction energy is 39 kJ/mol below CCSD(T)'s 385 (both electronic), so the main value is unsure.", "ωB97M-V": 330.9, "PBE0-D3(BJ)": 334.7, "r²SCAN-D4": 369.2, "ωB97M(2)": 377.1, "CCSD(T)": 369.5}, {"member": "NbO(OMe)3", "ωB97M-V": 440.5, "PBE0-D3(BJ)": 431.1, "r²SCAN-D4": 434.5, "ωB97M(2)": 448.9, "CCSD(T)": 451.2}, {"member": "TaO(OMe)3", "ωB97M-V": 471.0, "PBE0-D3(BJ)": 458.0, "r²SCAN-D4": 459.4, "ωB97M(2)": 478.1, "CCSD(T)": 483.5}], "agreement": {"margin": 4.0, "all methods": {"on_each_member's_sign": {"agree": 3, "disagree": 0}, "on_each_pair's_order": {"agree": 3, "disagree": 0}}, "PBE0-D3(BJ) against ωB97M-V": {"on_each_member's_sign": {"agree": 3, "disagree": 0}, "on_each_pair's_order": {"agree": 3, "disagree": 0}, "mean_difference": -6.2, "mean_absolute_difference_as_percent_of_the_mean_size": 2.1, "mean_absolute_difference_in_changes_between_members_as_percent_of_their_mean_size": 12.0}, "r²SCAN-D4 against ωB97M-V": {"on_each_member's_sign": {"agree": 3, "disagree": 0}, "on_each_pair's_order": {"agree": 3, "disagree": 0}, "mean_difference": 6.9, "mean_absolute_difference_as_percent_of_the_mean_size": 4.5, "mean_absolute_difference_in_changes_between_members_as_percent_of_their_mean_size": 35.6}, "ωB97M(2) against ωB97M-V": {"on_each_member's_sign": {"agree": 3, "disagree": 0}, "on_each_pair's_order": {"agree": 3, "disagree": 0}, "mean_difference": 20.6, "mean_absolute_difference_as_percent_of_the_mean_size": 5.0, "mean_absolute_difference_in_changes_between_members_as_percent_of_their_mean_size": 27.9}, "CCSD(T) against ωB97M-V": {"on_each_member's_sign": {"agree": 3, "disagree": 0}, "on_each_pair's_order": {"agree": 3, "disagree": 0}, "mean_difference": 20.6, "mean_absolute_difference_as_percent_of_the_mean_size": 5.0, "mean_absolute_difference_in_changes_between_members_as_percent_of_their_mean_size": 19.9}}}, {"quantity": "the length of the bond that breaks, in Å", "methods_and_checks": ["Relaxed in PBE0-D3(BJ), in the DFT code. On 33 measured gas-phase bond lengths, PBE0-D3(BJ) is off by a mean of 0.009 Å (0.5%), and passes the marks that were set beforehand."], "members": [{"member": "VO(OMe)3", "PBE0-D3(BJ)": 1.755}, {"member": "NbO(OMe)3", "PBE0-D3(BJ)": 1.89}, {"member": "TaO(OMe)3", "PBE0-D3(BJ)": 1.887}]}]}